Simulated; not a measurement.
{"formula": "K4PbU3O12", "space_group": "Im-3m", "property": "spin–orbit splittings at the band edges", "method": {"name": "r²SCAN with spin–orbit coupling", "program": "dft", "known_error": "In our tests on 11 semiconductors with no atom heavier than tellurium, r²SCAN's split-off energies were typically 5% under the measured ones (in Carrier and Wei, arXiv:cond-mat/0403409), while its gaps are usually too narrow, and its spin splittings have had only one test against measurement (Sakano et al., arXiv:1205.3005)."}, "notes": ["The bands, and so the gap, were made self-consistent with spin–orbit coupling, with no atom moved.", "The crystal has an inversion, which with time reversal keeps every level twofold, so no band's spins are split.", "The remaining notes are on the crystal's structure and ground state.", "Where empty 5f levels set the gap, that in r²SCAN can be far narrower than a hybrid functional's, and we haven't tested it against measurement.", "With spin–orbit coupling a gap in r²SCAN is usually too narrow, so it needn't be nearer the real one than the gap without."], "structure": {"cell": {"a": 8.721}, "sites": [["K", "8c", 0.25, 0.25, 0.25], ["Pb", "2a", 0, 0, 0], ["U", "6b", 0, 0.5, 0.5], ["O", "12d", 0.25, 0, 0.5], ["O", "12e", 0.279, 0, 0]], "relaxed_in": "r²SCAN", "starting_structure": "a calculated one from the Alexandria database"}, "values": {"r²SCAN_gap_without_the_coupling_eV": 1.77, "r²SCAN_gap_with_the_coupling_eV": 1.53, "valence_top_at": "P", "conduction_bottom_at": "H", "valence_spin_splitting_meV": 0, "valence_spin_splitting_coefficient_α_eV_Å": 0, "conduction_spin_splitting_meV": 0, "conduction_spin_splitting_coefficient_α_eV_Å": 0}, "ground_state": {"method": "r²SCAN", "program": "dft", "energy_above_hull_meV_per_atom": 3, "magnetic_order": "none"}, "notes_on_the_results": {"notes": ["Without the coupling, neither edge is a threefold level that lies clear of the other bands, so no split-off energy is given."]}, "run_times": {"this_property": ["r²SCAN+SOC single point with band energies (20 atoms, 3×3×3 k-mesh, with a search for the band edges over many further k-points): 12 s on 16 vCPUs (Intel Xeon)."]}}